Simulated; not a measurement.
{"formula": "Ni3Pt2Cu3", "space_group": "Pmmm", "property": "orbital make-up of the electronic states", "method": {"name": "r²SCAN, with Löwdin's projections of the states", "program": "our DFT code", "known_error": "In our tests on 61 crystals, our DFT code and VASP agreed within 0.05 eV on a centre and 1 point on a share nine times in ten, but another choice of orbitals often changes a share by 10 to 60% of itself, and typically moves a centre by 0.1 eV, or by 0.3 for an early metal's d and 0.7 for a metal's p."}, "notes": ["Our DFT code projects the states on free atoms' orbitals, made orthogonal by Löwdin's method, and our own script averages over energy, so counts and shares are approximate.", "A shell's centre is the mean energy of the middle 80% of its filled states, over all its element's atoms, and its marks are the means around their 10% and 90% points. Its count includes its share of the bonds, so a formally empty shell has one too.", "Energies are from the Fermi level, and states are counted down to −12 eV. A shell may have gaps between its marks, so its centre is a mean and needn't be a level. Weight in a distant band can pull a mark far out, and the centre too.", "Densities of states are of both spins, and are converged to about 5%, except beside narrow peaks and in dips. Those at the Fermi level are averaged over about 0.1 eV, so beside a steep edge they take in its tail.", "The rest of the states lies in shells that aren't named, such as most elements' outer s, or in no orbital, as between the atoms. Most metals' empty p shells aren't projected on, so their neighbours' counts and shares take in part of that weight.", "These states are calculated without spin–orbit coupling, which would split Pt 5d.", "The remaining notes are on the crystal's structure and ground state.", "r²SCAN can give a metal moments that are too large, or that the real one lacks, and can choose the wrong order."], "values": {"filled_shells": {"Ni 3d": {"electrons_per_atom": 8.8, "centre_eV": -1.81, "lower_mark_eV": -4.1, "upper_mark_eV": -0.5}, "Pt 5d": {"electrons_per_atom": 9.2, "centre_eV": -3.56, "lower_mark_eV": -5.6, "upper_mark_eV": -0.9}, "Cu 3d": {"electrons_per_atom": 9.7, "centre_eV": -2.76, "lower_mark_eV": -4.6, "upper_mark_eV": -1.2}}, "states_at_the_fermi_level_per_eV_per_atom": 0.74, "mean_states_per_eV_per_atom_in_ranges_from_the_fermi_level": {"−1.5 to 0 eV": 1.73, "−0.3 to 0 eV": 0.92, "0 to 0.3 eV": 0.79, "0 to 1.5 eV": 0.43}, "shares_at_the_fermi_level_percent": {"Ni 3d": 56, "Pt 5d": 15, "Cu 3d": 11, "the rest": 18}, "states_at_the_fermi_level_per_eV_per_atom_of_its_element": {"Ni 3d": 1.1, "Pt 5d": 0.43, "Cu 3d": 0.22}}, "structure": {"cell": {"a": 3.66, "b": 3.632, "c": 7.336}, "sites": [["Ni", "1a", 0, 0, 0], ["Ni", "1c", 0, 0, 0.5], ["Ni", "1f", 0.5, 0.5, 0], ["Pt", "2s", 0.5, 0, 0.2475], ["Cu", "1h", 0.5, 0.5, 0.5], ["Cu", "2r", 0, 0.5, 0.2505]], "relaxed_in": "r²SCAN", "starting_structure": "a calculated one from the Alexandria database"}, "ground_state": {"method": "r²SCAN", "program": "our DFT code", "energy_above_hull_meV_per_atom": 51, "magnetic_order": "ferromagnetic"}, "notes_on_the_results": {"notes": ["Within 1.5 eV of the Fermi level the density of states, per eV and atom and averaged over about 0.1 eV, is highest (2.24) at −0.70 eV. Within 1.5 eV of the Fermi level it is lowest (0.22) at +1.30 eV."]}, "run_times": {"this_property": ["Our DFT code, r²SCAN single point with density of states (8 atoms, 500 k-points, 2,916-point k-mesh for the density of states, spin-polarised): 61 s on 16 vCPUs (AMD EPYC)."]}}